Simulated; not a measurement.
{"material": "P-3m1 Mg(OH)₂(0001) on P4₂/mnm MoO₂(100)", "what": "A dielectric film's permittivity, and the inverse capacitance of its ideal interface, calculated in r²SCAN+rVV10", "check_against_measurements": "The interface capacitance from this method failed its check against measurements, so it is only an ideal, abrupt interface's and shouldn't be taken for a real device's. On six measured capacitors it did worse than guessing, being about 60 m²/F too low for two of amorphous Al₂O₃, for which sapphire stood in, and from 7 too low to 9 too high for the others. The permittivities were far better than guessing, but also missed the bars that were set beforehand: the static one through a few crystals with soft modes, and the electronic one narrowly.", "cell": {"method": "Both lattices are from r²SCAN+rVV10 in VASP, and the electrode is strained to fit the film. This is the pair's smallest fit, whose faces needn't be those that would grow. The learned potential PET-MAD, with D3's dispersion, relaxed 32 placings and chose the endings and how the two lie. r²SCAN+rVV10 in our DFT code then relaxed the stack to 0.01 eV/Å, within any symmetry that it nearly had, and with the electrode's last 3 Å held where that potential left it. The DFT runs have no spin. It wasn't searched for unstable modes, and nothing tests whether the two would react.", "film": {"bulk_lattice_lengths_A": [3.12, 3.12, 4.574], "atoms": 75, "thickness_between_outer_atoms_A": 22.4, "plane_at_the_interface_before_relaxing": "3 H"}, "electrode": {"bulk_lattice_lengths_A": [4.912, 4.912, 2.706], "atoms": 30, "thickness_between_outer_atoms_A": 12.6, "plane_at_the_interface_before_relaxing": "2 O", "strain_in_the_plane": "−0.1% and −4.7%"}, "shortest_distance_across": "1.96 Å, from the electrode's O to the film's H"}, "with_frozen_ions": {"method": "r²SCAN+rVV10, with electrons and then holes drawn in by a charged sheet over the film. The ions are frozen.", "program": "our DFT code", "no_value": "The gate changed the filling of the film's own levels by more than our limit, which is 2% of the added carriers, with both electrons and holes. That says nothing of a real stack's leakage, since this functional's gaps are too narrow and the levels may belong to the film's cut faces."}, "bulk_crystal": {"method": "The dielectric response of the film's bulk crystal in r²SCAN+rVV10, along the film's normal, at 0 K and in a fixed cell", "program": "our DFT code", "known_error": "Against measurements, the electronic value was 5% too high on average (41 crystals). The static one was a median of 5% off (43), but up to 60% too high where a mode is soft, and over three times too high in rutile.", "pressure_at_this_lattice_GPa": 1.1, "static_permittivity": 4.1, "electronic_permittivity": 2.56}, "structure": {"about": "As relaxed above. The first 75 atoms are the film's.", "cell_in_the_plane_A": [[0.0, 5.404], [-4.68, -2.702]], "symbols": "H O Mg O H H O Mg O H H O Mg O H H O Mg O H H O Mg O H H O Mg O H H O Mg O H H O Mg O H H O Mg O H H O Mg O H H O Mg O H H O Mg O H H O Mg O H H O Mg O H H O Mg O H O Mo O O Mo O O Mo O O Mo O O Mo O O Mo O O Mo O O Mo O O Mo O O Mo O", "positions_A": "-2.07 1.43 42.88; -2.11 1.38 41.93; -3.68 0.47 40.95; -3.68 2.25 39.85; -3.76 2.10 38.90; -2.01 1.53 38.26; -2.11 1.39 37.32; -3.68 0.47 36.34; -3.69 2.25 35.23; -3.79 2.08 34.29; -2.01 1.55 33.65; -2.11 1.39 32.71; -3.68 0.47 31.73; -3.69 2.25 30.62; -3.79 2.08 29.68; -2.00 1.56 29.04; -2.10 1.39 28.10; -3.67 0.47 27.12; -3.69 2.25 26.01; -3.78 2.08 25.07; -2.00 1.55 24.44; -2.11 1.39 23.50; -3.67 0.47 22.50; -3.68 2.25 21.41; -3.65 2.10 20.46; -3.65 3.99 42.88; -3.67 4.05 41.93; -5.24 3.17 40.89; -5.22 -0.43 39.85; -5.05 -0.42 38.90; -3.59 -1.51 38.26; -3.67 -1.35 37.32; -0.56 0.47 36.27; -0.54 2.27 35.23; -0.34 2.27 34.29; -3.57 -1.52 33.65; -3.66 -1.35 32.71; -0.56 0.47 31.66; -0.53 2.27 30.62; -0.34 2.26 29.68; -3.57 -1.52 29.04; -3.66 -1.35 28.10; -0.55 0.47 27.05; -0.53 2.27 26.01; -5.02 -0.43 25.07; -3.57 3.87 24.43; -3.66 4.05 23.49; -5.23 3.17 22.42; -5.21 -0.43 21.43; -0.44 2.25 20.47; -5.32 1.38 42.88; -5.26 1.37 41.93; -2.12 3.17 40.85; -2.13 4.98 39.85; -2.22 5.12 38.90; -5.44 1.38 38.26; -5.26 1.37 37.32; -2.12 3.17 36.22; -2.13 4.99 35.23; -2.22 5.16 34.29; -5.45 1.37 33.65; -5.26 1.37 32.71; -2.12 3.17 31.60; -2.13 4.99 30.62; -2.22 5.16 29.68; -5.45 1.37 29.04; -5.26 1.37 28.10; -2.11 3.17 26.99; -2.13 4.99 26.01; -2.22 -0.24 25.07; -0.77 4.09 24.43; -0.57 4.08 23.49; -2.11 3.17 22.36; -2.13 -0.40 21.41; -2.23 -0.23 20.48; -4.63 -1.24 6.00; -3.57 -0.37 7.33; -2.99 1.32 8.18; -2.95 -1.45 8.71; -3.42 2.37 9.81; -1.77 2.00 10.83; -4.13 -2.03 11.28; -3.72 -0.38 12.29; -2.90 1.24 13.27; -3.04 -1.37 13.85; -3.43 2.35 14.79; -1.76 1.90 15.83; -4.05 -2.18 16.57; -3.58 -0.37 17.20; -2.60 0.59 18.55; -2.29 0.11 6.00; -1.23 0.98 7.33; -0.65 2.67 8.18; -0.61 -0.10 8.71; -1.35 3.65 9.83; -4.24 0.74 10.73; -1.91 -0.62 11.35; -1.08 0.99 12.35; -0.69 2.67 13.34; -0.57 -0.12 13.95; -1.38 3.61 14.83; -4.19 0.69 15.78; -1.77 -0.89 16.64; -1.20 0.90 17.26; -0.23 1.98 18.54"}, "run_times": ["structure search with the learned potential PET-MAD and D3 (105 atoms): 276 s on 16 vCPUs (AMD EPYC).", "r²SCAN+rVV10 relaxation of the stack in our DFT code (105 atoms): 548 s on 16 vCPUs (AMD EPYC).", "r²SCAN+rVV10 gating of the stack in our DFT code, with no result, 2 runs: 411 to 412 s each on 16 vCPUs (AMD EPYC).", "r²SCAN+rVV10 dielectric response of the bulk crystal in our DFT code (5 atoms): 28 s on 16 vCPUs (AMD EPYC)."]}